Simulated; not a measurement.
{"formula": "Ta4Nb3Mo2", "space_group": "P-1", "property": "orbital make-up of the electronic states", "method": {"name": "r²SCAN, with Löwdin's projections of the states", "program": "our DFT code", "known_error": "In our tests on 61 crystals, our DFT code and VASP agreed within 0.05 eV on a centre and 1 point on a share nine times in ten, but another choice of orbitals often changes a share by 10 to 60% of itself, and typically moves a centre by 0.1 eV, or by 0.3 for an early metal's d and 0.7 for a metal's p."}, "notes": ["Our DFT code projects the states on free atoms' orbitals, made orthogonal by Löwdin's method, and our own script averages over energy, so counts and shares are approximate.", "A shell's centre is the mean energy of the middle 80% of its filled states, over all its element's atoms, and its marks are the means around their 10% and 90% points. Its count includes its share of the bonds, so a formally empty shell has one too.", "Energies are from the Fermi level, and states are counted down to −17 eV. A shell may have gaps between its marks, so its centre is a mean and needn't be a level. Weight in a distant band can pull a mark far out, and the centre too.", "Densities of states are of both spins, and are converged to about 5%, except beside narrow peaks and in dips. Those at the Fermi level are averaged over about 0.1 eV, so beside a steep edge they take in its tail.", "The rest of the states lies in shells that aren't named, such as most elements' outer s, or in no orbital, as between the atoms. Most metals' empty p shells aren't projected on, so their neighbours' counts and shares take in part of that weight.", "These states are calculated without spin–orbit coupling, which would split Ta 5d."], "structure": {"cell": {"a": 5.576, "b": 7.403, "c": 8.419, "alpha": 76.09, "beta": 71.28, "gamma": 75.43}, "sites": [["Ta", "2i", 0.0806, 0.1608, 0.0648], ["Ta", "2i", 0.0834, 0.1759, 0.715], ["Ta", "2i", 0.2486, 0.4961, 0.8398], ["Ta", "2i", 0.4167, 0.8319, 0.6116], ["Nb", "2i", 0.2499, 0.5096, 0.4931], ["Nb", "2i", 0.4156, 0.8231, 0.9476], ["Nb", "2i", 0.4154, 0.8432, 0.2756], ["Mo", "2i", 0.0824, 0.1678, 0.388], ["Mo", "2i", 0.2472, 0.4978, 0.1679]], "relaxed_in": "r²SCAN", "starting_structure": "a calculated one from the Alexandria database"}, "values": {"filled_shells": {"Ta 5d": {"electrons_per_atom": 3.9, "centre_eV": -1.88, "lower_mark_eV": -3.7, "upper_mark_eV": -0.4}, "Nb 4d": {"electrons_per_atom": 4.3, "centre_eV": -1.83, "lower_mark_eV": -3.7, "upper_mark_eV": -0.4}, "Mo 4d": {"electrons_per_atom": 5.3, "centre_eV": -1.99, "lower_mark_eV": -3.7, "upper_mark_eV": -0.6}}, "states_at_the_fermi_level_per_eV_per_atom": 1.02, "mean_states_per_eV_per_atom_in_ranges_from_the_fermi_level": {"−1.5 to 0 eV": 1.29, "−0.3 to 0 eV": 1.12, "0 to 0.3 eV": 0.85, "0 to 1.5 eV": 0.54}, "shares_at_the_fermi_level_percent": {"Ta 5d": 42, "Nb 4d": 30, "Mo 4d": 13, "the rest": 15}, "states_at_the_fermi_level_per_eV_per_atom_of_its_element": {"Ta 5d": 0.97, "Nb 4d": 0.91, "Mo 4d": 0.59}}, "ground_state": {"method": "r²SCAN", "program": "our DFT code", "energy_above_hull_meV_per_atom": 40, "magnetic_order": "none"}, "notes_on_the_results": {"notes": ["Within 1.5 eV of the Fermi level the density of states, per eV and atom and averaged over about 0.1 eV, is highest (1.49) at −0.55 eV. It stays above half of that from −2.12 to +0.28 eV, which reaches beyond those 1.5 eV. Within 1.5 eV of the Fermi level it is lowest (0.38) at +0.85 eV."]}, "run_times": {"this_property": ["Our DFT code, r²SCAN single point with density of states (18 atoms, 175 k-points, 1,170-point k-mesh for the density of states): 5.9 min on 16 vCPUs (Intel Xeon)."]}}